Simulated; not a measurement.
{"formula": "La2RhAl3", "space_group": "P6_3/mmc", "property": "surface energy and work function", "of": {"face": "(1 0 -1 0)", "termination": "2 La, with Al at 0.11 Å beneath it as cut"}, "method": {"name": "r²SCAN on a slab", "program": "dft", "known_error": "In our r²SCAN tests, work functions were 0.2 eV too low on average and up to 0.7 (37 faces of 16 crystals), and five elements' mean surface energies within 21% of measurement; compounds' are untested."}, "notes": ["The surface stress is rough: in our test on one face of a metal, it went from 0.8 to 1.9 N/m with the mesh and the thickness.", "The cut breaks 23.7 La–Al (3.23 to 3.35 Å), 7.9 Al–Al (3.09 Å), 7.9 La–La (3.50 Å) and 7.9 La–Rh (3.39 Å) bonds per nm², for the two new faces together.", "The slab is bare and stoichiometric. A learned potential (PET-OMat) chose its cut and starting positions, from which r²SCAN relaxed it. A reconstruction may have been missed, and no other thickness was tried."], "values": {"surface_energy_J_per_m2": 1.03, "work_function_eV": 2.69, "tensile_surface_stress_averaged_over_directions_N_per_m": 2.5, "outer_atoms_move_out_from_slab_middle_A": {"La": 0.09}}, "structure": {"cell": {"a": 5.802, "c": 8.734}, "sites": [["La", "4f", "1/3", "2/3", 0.0584], ["Rh", "2a", 0, 0, 0], ["Al", "6h", 0.8444, 0.6888, 0.25]], "relaxed_in": "r²SCAN", "starting_structure": "a calculated one from the Alexandria database", "slab": {"atoms": 36, "thickness_A": 15.1, "surface_cell": {"a": 5.8, "b": 8.73, "gamma": 90.0}}}, "ground_state": {"method": "r²SCAN", "program": "dft", "energy_above_hull_meV_per_atom": 28, "magnetic_order": "none"}, "run_times": {"this_property": ["The learned potential PET-OMat, first guess at the structure, which DFT may not use (12 atoms): 8 s on 4 vCPUs (Intel Xeon).", "The learned potential PET-OMat, screening and relaxations of candidate slabs, 3 runs (at most 112 atoms): from 35 s (1 face) to 3.4 min (12 faces) on 16 vCPUs (AMD EPYC), summing to 5.2 min.", "r²SCAN relaxation in a fixed cell, 6 runs (cell with vacuum): from 18 s (24 atoms, 49 k-points, 5 steps) to 7.8 min (72 atoms, 16 k-points, 11 steps) on 16 vCPUs, summing to 14 min.", "r²SCAN single point, 12 runs: from 7 s (12 atoms, 800 k-points) to 2.3 min (72 atoms, 30 k-points, cell with vacuum) on 16 vCPUs, summing to 10 min.", "Together these used 7.9 vCPU-hours.", "These runs were for 6 cuts of its faces together."]}}